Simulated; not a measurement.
{"fragment": "MoF6", "formula": "MoF6", "covered_by": "O*, 12 in the cell, or 10.7 a nm²", "face": "Mo(110)", "about": "Part of a network of reactions for the thermal atomic layer deposition of Mo on itself. The slab was cut from the crystal at rev-vdW-DF2's lattice (a = 3.149 Å), and is 6.7 Å thick, with its lowest 50% of atoms held. In rev-vdW-DF2's tests of this slab with Cl, CO and an adatom, a finer k-mesh than the energies' moved an energy of adsorption by up to 0.03 eV (1.5%), a wider cell (where the site was the same) by 0.02 eV (0.8%), and more held layers by 0.02 eV (0.9%), where the percentages are of those energies' mean size. ", "method": "Plane-wave PAW DFT in our DFT code. rev-vdW-DF2 made the structures and vibrations, from starts that learned potentials proposed, and r²SCAN+rVV10, optB88-vdW and RPBE are single points on those structures. optB88-vdW is close kin to rev-vdW-DF2, so their agreement shows little. RPBE has no dispersion, so it binds large fragments too weakly, to the slab and to each other. A star marks what is adsorbed. Energies are electronic, with no zero-point energy unless they say so. PET-MAD ran with D3 dispersion. The slab is Mo64, with its lowest 32 atoms held, in a cell of 1.12 nm² by 25 Å, with a dipole correction. Its k-mesh is 2×2 shifted for structures and 3×3 for energies, which are extrapolated from a Gaussian smearing of 0.2 eV. Each energy had a search for lower electronic states. rev-vdW-DF2's also tested for a magnet, and the other methods have spin only where it found one. In a bond or a structure the slab's atoms are marked (s) and the layer's (l), and z is from the slab's highest atom under the layer alone. Atoms count as bonded within 1.22 times the sum of their covalent radii plus 0.1 Å, and hollows of different stacking aren't told apart. Wavenumbers are with the slab held still, so by the reduced mass the stretch of a bond to one of its atoms is too low, by up to about half where that atom is much the lighter. The layer is held still too, so the stretch of a heavy atom's bond to one of its light atoms can be several times too low. The layer's copies are spectators, and whatever the equation names is added to them. Every structure has that same count, which stay whole on the slab but are arranged anew, and its energy is taken against the layer alone, as its own search arranged it, which needn't be the lowest way. What is added can squeeze the spectators into the rest of a small cell, which can cost more than on a wide face at this coverage. Only a metal atom that is added, bare or in a complex, may bond to spectators, and not if one of its ligands is their like. Any other bond to one counts as another species, and so as another step. Whether such a layer would form, or last at a process's temperature, isn't tested here.", "the_layer_alone_in_rev-vdW-DF2": {"copies_by_their_bonds": {"O to 3 Mo": 11, "O to 4 Mo": 1}}, "known_errors": ["Against 9 binding energies of H, O and small molecules on Ru, Rh and Ir, derived from measurements, the mean absolute error was 0.33 eV (29% of the mean size) in rev-vdW-DF2, 0.49 (43%) in r²SCAN+rVV10, 0.33 (29%) in optB88-vdW and 0.29 (25%) in RPBE. In rev-vdW-DF2, all of them were too strong. RPBE's error is mostly that of NH₃ and two alkanes, which it binds too weakly or not at all. In rev-vdW-DF2, 7 differences between them of over 0.2 eV (0.61 on average) were 25% off, and 100% had the right sign. So rev-vdW-DF2 missed our pass mark (0.2 eV and 25%, with differences under 50% off and 85% right in sign). Trends between faces are barely tested. No measured case had a halogen, a precursor or a large ligand, or was on Mo or a compound.", "In all 26 whole reactions that were checked against tabulated enthalpies (of metal halides, carbonyls and RuO₄), all four methods put the way from the gaseous precursor to the film too far uphill, by a mean 1.6 to 1.9 eV a molecule (47% to 57% of the mean size). Their spread doesn't show this error, and how it's shared among the steps is unknown.", "That check is of clean faces. Among spectators only two values were checked, water's binding among O on Ru and CO's barrier to burning among O on Rh (with 0.44 of a layer, against the measured 0.5), and the mean absolute error was 0.18 eV (20% of the mean size) in rev-vdW-DF2, 0.33 (37%) in r²SCAN+rVV10, 0.18 (21%) in optB88-vdW and 0.27 (30%) in RPBE. These are too few for a pass.", "A lower arrangement may exist. A fragment that is no step's reactant has seldom had such a start.", "Of 161 random states and tops on covered faces, a search twice as long from another seed found one lower by over 0.1 eV for 29 (18%), by 1.12 eV at most, and only a higher one for 25. It found one for 1 of the 2 that had none.", "In 14 random cases with no spin in the narrower cells, VASP's r²SCAN+rVV10 gave the saddles' heights over their two ends within 0.008 eV of this program's on average (1.0% of their mean size), and 0.04 eV at worst."], "search": "The learned potential PET-MAD relaxed 56 starts, and then 48 changes to the lowest. The starts brought the free molecule down onto the layer or into a hole in it, or took its poses from the clean face, so a lower form may lie behind a barrier. Another learned potential relaxed the lowest again. DFT relaxed 6 of the proposed structures.", "reaction": "MoF6(g) → MoF6*", "its_energy_eV": {"covered": {"rev-vdW-DF2": -1.38, "r²SCAN+rVV10": -2.13, "optB88-vdW": -1.58, "RPBE": -0.18, "range": "1.95 eV, 148% of their mean size (0.75 eV without RPBE)", "signs": "agree"}, "clean": {"rev-vdW-DF2": -2.59, "r²SCAN+rVV10": -3.37, "optB88-vdW": -2.81, "RPBE": -1.46}}, "rise_from_the_clean_face_eV": {"rev-vdW-DF2": 1.22, "r²SCAN+rVV10": 1.24, "optB88-vdW": 1.22, "RPBE": 1.28, "range": "0.06 eV, 5% of their mean size (0.02 eV without RPBE)", "signs": "agree"}, "entrance": "PET-MAD pressed the molecule through the layer onto the slab and lifted it off in several ways, and DFT relaxed only the highest point of the lowest one or two, with the height of its centre held and springs that keep its bonds from stretching far, which can raise it. A point whose layer then moved by over 0.8 Å is passed over, so the easiest way in may be lower. It lay 3.7 Å from the slab, and at -0.22 eV against the free molecule in rev-vdW-DF2. So no clear barrier over the gas was seen, but the potential may hide one further in.", "in_rev-vdW-DF2": {"bonded": "F to 2 Mo; F to 1 Mo (×2)", "bonded_on_the_clean_face": "Mo to 2 Mo; F to 1 Mo (×4)", "bonds_to_the_slab_Å": {"F3–Mo(s)": [2.26, 2.29], "F4–Mo(s)": [2.16], "F7–Mo(s)": [2.34]}, "own_bonds_Å": {"Mo1–F2": 1.84, "Mo1–F3": 2.12, "Mo1–F4": 2.07, "Mo1–F5": 1.86, "Mo1–F6": 1.83, "Mo1–F7": 1.95}, "bader_charge_e": -1.03, "bader_charges_e": {"Mo1": 2.64, "F2": -0.53, "F3": -0.71, "F4": -0.71, "F5": -0.54, "F6": -0.53, "F7": -0.65}, "work_function_eV": {"the_layer_alone": 5.94, "with_it": 6.38}, "moment_of_the_cell_μB": 1.32, "wavenumbers_cm-1": "45 51 63 78 96 119 133 162 176 207 222 236 243 290 313 338 385 477 642 680 687", "to_the_nearest_spectators_Å": ["F7–O(l) 2.51", "F7–O(l) 2.59", "F3–O(l) 2.73"], "structure_Å": "Mo1 0.00 0.00 3.29; F2 -1.41 -0.30 4.43; F3 1.27 0.49 1.66; F4 -0.78 -1.28 1.86; F5 0.76 1.24 4.45; F6 1.24 -1.32 3.59; F7 -0.99 1.31 2.24; Mo(s) 0.74 1.76 -0.13; Mo(s) 1.52 -0.80 -0.23; Mo(s) -1.31 -0.89 -0.20; Mo(s) -1.86 1.84 0.14; O(l) -1.58 3.49 1.15; O(l) -2.96 0.33 0.87; O(l) 2.76 -1.72 1.04"}, "doubts": ["Some of these results are doubtful; see the notes after them."], "notes_on_the_results": {"doubts": ["In rev-vdW-DF2 1 of 6 starts of MoF6* didn't stay as they were. The lowest of those became MoF5* + F*, 0.30 eV above the given state, which may be short-lived."]}, "run_times": ["a search for a fragment's layers with the learned potential PET-MAD (89 atoms): 1,288 s on 16 vCPUs (AMD EPYC).", "anneals by molecular dynamics, and relaxations with a learned potential, and not DFT (76 atoms): 125 s on one shared H100.", "relaxations with a learned potential, and not DFT, 2 runs (76 to 83 atoms): 2 s each on one shared H100.", "rev-vdW-DF2 relaxation of a slab in our DFT code, 11 runs (76 to 83 atoms): 40 to 929 s each on 16 vCPUs (AMD EPYC, Intel Xeon).", "rev-vdW-DF2 single point on a slab in our DFT code, with a search for lower electronic states, 7 runs (76 to 83 atoms): 20 to 608 s each on 16 vCPUs (AMD EPYC).", "a search for a fragment's poses with the learned potential PET-MAD (71 atoms): 204 s on 16 vCPUs (AMD EPYC).", "a search for a fragment's poses among spectators with the learned potential PET-MAD (83 atoms): 593 s on 16 vCPUs (Intel Xeon).", "r²SCAN+rVV10 single point on a slab in our DFT code, with a search for lower electronic states, 4 runs (76 to 83 atoms): 150 to 773 s each on 16 vCPUs (AMD EPYC).", "optB88-vdW single point on a slab in our DFT code, with a search for lower electronic states, 4 runs (76 to 83 atoms): 59 to 728 s each on 16 vCPUs (AMD EPYC).", "RPBE single point on a slab in our DFT code, with a search for lower electronic states, 4 runs (76 to 83 atoms): 35 to 1,112 s each on 16 vCPUs (AMD EPYC, Intel Xeon).", "rev-vdW-DF2 force constants of an adsorbate by finite differences in our DFT code, 2 runs (83 atoms): 718 to 1,156 s each on 16 vCPUs (AMD EPYC, Intel Xeon).", "rev-vdW-DF2 relaxation with a molecule's height held in our DFT code, with the learned potential PET-MAD choosing the steps, 2 runs (83 atoms): 203 to 423 s each on 16 vCPUs (AMD EPYC, Intel Xeon)."]}